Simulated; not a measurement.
{"formula": "CaSnTeO6", "space_group": "P312", "property": "Seebeck coefficient against doping and temperature", "of": {"carriers": "holes"}, "method": {"name": "Boltzmann equation at a constant relaxation time, on HSE06's bands with spin–orbit coupling, as our own script fitted them to its levels and r²SCAN's", "program": "The DFT code and BoltzTraP2 26.3.1", "known_error": "In our only tests with gaps over 1 eV in r²SCAN, on three oxides and TiCoSb, whose gaps reach 2.2 eV, it fell short of all 14 measured coefficients, typically by a third."}, "notes": ["BoltzTraP2 interpolated the bands from 64 k-points that symmetry leaves distinct, and misses further points near the edges by about 2 meV.", "Each mass is that of one parabolic band with as many holes and the same conductivity or Seebeck coefficient.", "The values without an axis are for grains of all orientations side by side.", "While one sign of carrier conducts, the coefficient depends on how the relaxation time changes with energy, and not on its length. The second set of values has scattering in proportion to the density of states, which in doped crystals missed measurements by more, nearly always falling short, and sometimes had the wrong sign.", "Doping only moves the Fermi level in the static crystal's bands, which is crude at 10²¹ per cm³. Phonon drag and polarons are left out, and whether the crystal can be so doped or so heated isn't calculated.", "The remaining notes are on the crystal's structure and ground state.", "The gap in r²SCAN is typically 20 to 30% too narrow, by our tests."], "caution": "Some of these results are doubtful; see the notes after them.", "values": {"net_doping_per_cm3": [1e+18, 1e+19, 1e+20, 1e+21], "seebeck_coefficient_microvolt_per_K": {"300 K": [756, 558, 362, 182], "600 K": [853, 654, 456, 262], "900 K": [895, 696, 498, 301]}, "seebeck_coefficient_with_scattering_by_density_of_states_microvolt_per_K": {"300 K": [671, 473, 278, 100], "600 K": [789, 590, 393, 203], "900 K": [856, 658, 460, 266]}, "seebeck_coefficient_by_axis_microvolt_per_K": {"a": {"300 K": [745, 547, 351, 172], "600 K": [855, 657, 459, 266], "900 K": [906, 708, 509, 313]}, "c": {"300 K": [765, 567, 371, 190], "600 K": [851, 652, 454, 258], "900 K": [886, 688, 489, 291]}}, "conductivity_over_relaxation_time_1e18_per_ohm_m_s": {"300 K": [0.0048, 0.048, 0.47, 4.1], "600 K": [0.0028, 0.028, 0.28, 2.6], "900 K": [0.0021, 0.021, 0.21, 2.0]}, "conductivity_over_relaxation_time_by_axis_1e18_per_ohm_m_s": {"a": {"300 K": [0.0032, 0.032, 0.32, 2.6], "600 K": [0.0018, 0.018, 0.18, 1.7], "900 K": [0.0014, 0.014, 0.14, 1.4]}, "c": {"300 K": [0.0079, 0.078, 0.78, 6.9], "600 K": [0.0048, 0.048, 0.48, 4.5], "900 K": [0.0035, 0.035, 0.35, 3.3]}}, "fermi_level_below_the_valence_band_top_eV": {"300 K": [-0.16, -0.1, -0.04, 0.03], "600 K": [-0.4, -0.28, -0.16, -0.04], "900 K": [-0.66, -0.48, -0.3, -0.12]}, "conductivity_mass_in_electron_masses": {"300 K": [5.9, 5.9, 6.0, 6.9], "600 K": [10, 10, 10, 11], "900 K": [13, 13, 13, 14]}, "seebeck_mass_in_electron_masses": {"300 K": [7.7, 7.7, 7.7, 8.2], "600 K": [8.1, 8.1, 8.1, 8.1], "900 K": [7.5, 7.5, 7.5, 7.4]}, "highest_power_factor_over_relaxation_time_1e10_W_per_m_K2_s": {"300 K": 13, "600 K": 18, "900 K": 18}, "doping_at_that_power_factor_per_cm3": {"300 K": 1e+21, "600 K": 1e+21, "900 K": 1e+21}, "seebeck_coefficient_at_that_power_factor_microvolt_per_K": {"300 K": 182, "600 K": 262, "900 K": 301}, "gap_of_these_bands_eV": 4.58}, "structure": {"cell": {"a": 5.282, "c": 5.007}, "sites": [["Ca", "1a", 0, 0, 0], ["Sn", "1d", "1/3", "2/3", 0.5], ["Te", "1f", "2/3", "1/3", 0.5], ["O", "6l", 0.3762, 0.0187, 0.7169]], "relaxed_in": "r²SCAN", "starting_structure": "a calculated one, made by putting other elements into a structure from the Materials Project or the Crystallography Open Database and relaxing it with the learned potential PET-OMat"}, "ground_state": {"method": "r²SCAN", "program": "dft", "energy_above_hull_meV_per_atom": 0, "magnetic_order": "none"}, "notes_on_the_results": {"notes": ["The holes are so heavy that they may hop rather than move in bands, which the calculation assumes.", "The bands are r²SCAN's, corrected by a fit to HSE06's own levels at 43 k-points. Near the edges the fit misses a point that is left out of it by about 4 meV, on average.", "The bands have a gap of 4.58 eV, against a gap of 3.46 eV in r²SCAN with spin–orbit coupling.", "Within 0.3 eV of their top, the valence bands have maxima at a point near k = (0.67, −0.33, 0.24) (2 valleys), at a point near k = (0.33, 0.33, 0.14) (2 valleys, 0.15 eV lower), at A (one valley, 0.18 eV lower) and at a point near k = (0.33, 0.33, 0.22) (2 valleys, 0.23 eV lower). Here k is in the reciprocal axes of the conventional cell. Valleys with a barrier of under 15 meV between them count as one.", "The highest power factor is sought among the dopings of 10¹⁷ to 10²¹ per cm³ that give the coefficient the carriers' own sign, and leave the Fermi level within 0.5 eV of the gap. At 300, 600 and 900 K it is still rising at one of those limits."]}, "run_times": {"this_property": ["r²SCAN+SOC single point with band energies, 2 runs (9 atoms, 96 k-points): 7 s (bands at 46 k-points) and 13 s (bands at 52 k-points) on 16 vCPUs (AMD EPYC).", "r²SCAN+SOC single point with band energies, 2 runs (9 atoms, 96 k-points): 24 s (bands at 6 k-points) and 30 s (bands at 13 k-points) on 4 vCPUs (Intel Xeon).", "Gaussian-process model of a hybrid's correction to the bands, 3 runs: 1 to 2 s each on 4 vCPUs (Intel Xeon), summing to 4 s.", "HSE06+SOC single point with band energies, 2 runs (9 atoms, 4×4×4 k-mesh, light settings): 2.2 min (bands at 18 k-points) and 2.4 min (bands at 12 k-points) on 16 vCPUs (AMD EPYC).", "BoltzTraP2, band interpolation and Boltzmann transport (9 atoms, 18 bands, 64 irreducible k-points): 9 s on 4 vCPUs (Intel Xeon).", "BoltzTraP2, band interpolation and search for valleys (9 atoms, 18 bands, 64 irreducible k-points): 3 s on 4 vCPUs (Intel Xeon).", "Together these used 84 vCPU-minutes."]}}